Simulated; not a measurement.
{"series": "W adatoms on Cu(111), under strain", "what_changes": "the biaxial strain", "about": "These values are gathered from the members' own records, and the series may have further members that aren't given here. A pair of members is compared in the methods that have both. The methods disagree on it if two put it in opposite orders, each by more than any stated margin, and it's otherwise too close to tell if one is within that margin. Signs are counted likewise. A percentage is null where the mean size is within the margin. Agreement between methods doesn't show that they're right.", "quantities": [{"quantity": "barrier for hopping, in the easiest direction, in eV", "methods_and_checks": [{"for": ["3% of biaxial compression", "1.5% of biaxial compression", "1.5% of biaxial tension", "3% of biaxial tension"], "about": "Plane-wave PAW in the DFT code. Sites and paths were searched on a learned potential that was corrected to each member's first method, and were converged in every semilocal one, while any hybrid's values are single points. A barrier for hopping is the highest saddle on the lowest route that was found from the adatom's lowest site to a copy of it, less that site's energy. On flat faces, mostly of metals, r²SCAN+rVV10's barriers have a median error of 26% against 87 measurements, which misses our mark of 20%. No strained, capped, alloyed or partly covered metal was among them."}, {"for": ["no strain"], "about": "Plane-wave PAW in the DFT code. Sites and paths were searched on a learned potential that was corrected to each member's first method, and were converged in every semilocal one, while any hybrid's values are single points. A barrier for hopping is the highest saddle on the lowest route that was found from the adatom's lowest site to a copy of it, less that site's energy. On flat faces, mostly of metals, r²SCAN+rVV10's barriers have a median error of 26% against 87 measurements, which misses our mark of 20%."}], "members": [{"member": "3% of biaxial compression", "r²SCAN+rVV10": 0.024, "PBEsol": 0.043, "RPBE": 0.028}, {"member": "1.5% of biaxial compression", "r²SCAN+rVV10": 0.018, "PBEsol": 0.033, "RPBE": 0.018}, {"member": "no strain", "r²SCAN+rVV10": 0.017, "PBEsol": 0.026, "RPBE": 0.013}, {"member": "1.5% of biaxial tension", "r²SCAN+rVV10": 0.021, "PBEsol": 0.01, "RPBE": 0.015}, {"member": "3% of biaxial tension", "r²SCAN+rVV10": 0.018, "PBEsol": 0.026, "RPBE": 0.02}], "agreement": {"margin": 0.02, "all methods": {"on_each_member's_sign": {"agree": 1, "disagree": 0, "too_close_to_tell": 4}, "on_each_pair's_order": {"agree": 0, "disagree": 0, "too_close_to_tell": 10}}, "PBEsol against r²SCAN+rVV10": {"on_each_member's_sign": {"agree": 1, "disagree": 0, "too_close_to_tell": 4}, "on_each_pair's_order": {"agree": 0, "disagree": 0, "too_close_to_tell": 10}, "mean_difference": 0.008, "mean_absolute_difference_as_percent_of_the_mean_size": null, "mean_absolute_difference_in_changes_between_members_as_percent_of_their_mean_size": null}, "RPBE against r²SCAN+rVV10": {"on_each_member's_sign": {"agree": 1, "disagree": 0, "too_close_to_tell": 4}, "on_each_pair's_order": {"agree": 0, "disagree": 0, "too_close_to_tell": 10}, "mean_difference": -0.0008, "mean_absolute_difference_as_percent_of_the_mean_size": null, "mean_absolute_difference_in_changes_between_members_as_percent_of_their_mean_size": null}}}, {"quantity": "adsorption energy, in eV", "methods_and_checks": ["Plane-wave PAW in the DFT code. Sites and paths were searched on a learned potential that was corrected to each member's first method, and were converged in every semilocal one, while any hybrid's values are single points. An adsorption energy is from the clean slab and the free atom, and is negative where the atom binds. Against 26 measured adsorption energies of metal atoms, nearly all on metals, r²SCAN+rVV10's median error is 26% (0.53 eV; always guessing the measured median gives 15%), and it binds too strongly in 21. That misses our mark of 10%."], "members": [{"member": "3% of biaxial compression", "r²SCAN+rVV10": -3.127, "PBEsol": -3.547, "RPBE": -2.534}, {"member": "1.5% of biaxial compression", "r²SCAN+rVV10": -3.119, "PBEsol": -3.553, "RPBE": -2.556}, {"member": "no strain", "r²SCAN+rVV10": -3.137, "PBEsol": -3.582, "RPBE": -2.616}, {"member": "1.5% of biaxial tension", "r²SCAN+rVV10": -3.171, "PBEsol": -3.621, "RPBE": -2.624}, {"member": "3% of biaxial tension", "r²SCAN+rVV10": -3.146, "PBEsol": -3.639, "RPBE": -2.602}], "agreement": {"margin": 0.02, "all methods": {"on_each_member's_sign": {"agree": 5, "disagree": 0}, "on_each_pair's_order": {"agree": 3, "disagree": 0, "too_close_to_tell": 7}}, "PBEsol against r²SCAN+rVV10": {"on_each_member's_sign": {"agree": 5, "disagree": 0}, "on_each_pair's_order": {"agree": 4, "disagree": 0, "too_close_to_tell": 6}, "mean_difference": -0.448, "mean_absolute_difference_as_percent_of_the_mean_size": 14.3, "mean_absolute_difference_in_changes_between_members_as_percent_of_their_mean_size": 131.7}, "RPBE against r²SCAN+rVV10": {"on_each_member's_sign": {"agree": 5, "disagree": 0}, "on_each_pair's_order": {"agree": 4, "disagree": 0, "too_close_to_tell": 6}, "mean_difference": 0.554, "mean_absolute_difference_as_percent_of_the_mean_size": 17.6, "mean_absolute_difference_in_changes_between_members_as_percent_of_their_mean_size": 132.5}}}]}